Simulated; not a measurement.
{"formula": "Ca4Au10In3", "space_group": "Cmce", "property": "electric field gradients and quadrupole couplings", "method": {"name": "r²SCAN", "program": "dft", "known_error": "These runs use's own PAW data, which differ from the ground state's."}, "notes": ["The gradients are for atoms at rest. Vzz is the tensor's principal value of largest size. A coupling is the size of eQVzz/h, for the isotope's tabulated quadrupole moment Q (Stone, IAEA, INDC(NDS)-0833, 2021). A site's number counts its element's sites in the structure's order.", "Spin–orbit coupling is left out, which can move the gradients at and beside Au and In. In our tests it moved some heavy elements' by next to nothing, and Bi's in Bi₂Se₃ by over half."], "caution": "Some of these results are doubtful; see the notes after them.", "structure": {"cell": {"a": 13.842, "b": 10.085, "c": 10.202}, "sites": [["Ca", "8d", 0.3042, 0, 0], ["Ca", "8f", 0, 0.1978, 0.2981], ["Au", "8f", 0, 0.0987, 0.5966], ["Au", "16g", 0.1421, 0.0247, 0.7936], ["Au", "16g", 0.1424, 0.206, 0.016], ["In", "4a", 0, 0, 0], ["In", "8e", 0.25, 0.2321, 0.25]], "relaxed_in": "r²SCAN", "starting_structure": "a measured one from the Crystallography Open Database"}, "values": {"sites": {"Ca1": {"Vzz_1e21_V_per_m2": 1.0, "asymmetry": 0.61, "isotope": "43Ca", "quadrupole_coupling_size_MHz": 0.991, "highest_NQR_line_MHz": 0.204}, "Ca2": {"Vzz_1e21_V_per_m2": -1.03, "asymmetry": 0.41, "isotope": "43Ca", "quadrupole_coupling_size_MHz": 1.02, "highest_NQR_line_MHz": 0.214}, "Au1": {"Vzz_1e21_V_per_m2": 6.24, "asymmetry": 0.71, "Vzz_axis": "along its bonds to Au and Ca", "isotope": "197Au", "quadrupole_coupling_size_MHz": 82.5, "highest_NQR_line_MHz": 44.5}, "Au2": {"Vzz_1e21_V_per_m2": -5.99, "asymmetry": 0.56, "Vzz_axis": "at 80° to its shortest bond (to In)", "isotope": "197Au", "quadrupole_coupling_size_MHz": 79.2, "highest_NQR_line_MHz": 41.6}, "Au3": {"Vzz_1e21_V_per_m2": -7.0, "asymmetry": 0.53, "Vzz_axis": "at 41° to its shortest bond (to In)", "isotope": "197Au", "quadrupole_coupling_size_MHz": 92.6, "highest_NQR_line_MHz": 48.4}, "In1": {"Vzz_1e21_V_per_m2": -5.52, "asymmetry": 0.05, "isotope": "115In", "quadrupole_coupling_size_MHz": 103, "highest_NQR_line_MHz": 17.2}, "In2": {"Vzz_1e21_V_per_m2": 4.45, "asymmetry": 0.92, "isotope": "115In", "quadrupole_coupling_size_MHz": 83.1, "highest_NQR_line_MHz": 12.9}}}, "ground_state": {"method": "r²SCAN", "program": "dft", "energy_above_hull_meV_per_atom": 0, "magnetic_order": "none"}, "notes_on_the_results": {"notes": ["At Au1, a coarser mesh of k-points changes the gradient by 13%.", "At Au2, a coarser mesh of k-points changes the gradient by 13%.", "At Au3, a coarser mesh of k-points changes the gradient by 14%.", "By Löwdin's projections in the DFT code, Au1's d orbitals hold 9.72 electrons, and dxy + dx²−y² − (dxz + dyz)/2 − dz² is −0.01, with z along the axis of Vzz; Au2's d orbitals hold 9.70 electrons, and dxy + dx²−y² − (dxz + dyz)/2 − dz² is +0.01, with z along the axis of Vzz; Au3's d orbitals hold 9.70 electrons, and dxy + dx²−y² − (dxz + dyz)/2 − dz² is 0.00, with z along the axis of Vzz. These counts move charge from anions to cations, so they compare only between sites with like neighbours, and to about 0.03 electron. A positive imbalance makes Vzz more positive, but uneven p orbitals, which aren't counted, often outweigh it.", "The gradient at Au1, Au2 and Au3 is less sure than the known error says. Those of linear gold(I) were 11 to 38% too small, and those of square-planar gold(III) up to 1.9 mm/s off, most of all where the measured one is near zero.", "At Ca1, Ca2, In1 and In2, a coarser mesh of k-points may change the gradient by up to a quarter, or by 0.04 × 10²¹ V/m² where it is small.", "Where the asymmetry is near 1, Vzz's sign and axis say little."]}, "run_times": {"this_property": ["r²SCAN single point with electric field gradients (34 atoms, 144 k-points): 96 s on 16 vCPUs (Intel Xeon).", "r²SCAN single point with electric field gradients on a coarser k-mesh as a check (34 atoms, 72 k-points): 98 s on 4 vCPUs (Intel Xeon).", "r²SCAN single point (34 atoms, 128 k-points): 81 s on 16 vCPUs (AMD EPYC).", "Together these used 54 vCPU-minutes."]}}